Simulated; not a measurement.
{"formula": "RhSF", "space_group": "P3m1", "property": "point defect", "of": {"defect": "interstitial F"}, "method": {"name": "HSE06 supercell at one k-point, with the atoms held where r²SCAN+rVV10 left them after a search in PBEsol, and corrected for its size", "program": "VASP 6.6.1, with our DFT code for the band gap and the permittivities, and pydefect 0.10.1 for the correction"}, "notes": ["Charges from +1 to −1 were calculated, in a supercell of 54 atoms whose images lie 9.8 Å apart. There, at one mean-value k-point, away from Γ, VASP relaxed ten defect structures with PBEsol, and then, with r²SCAN+rVV10, the best at each charge that the defect held. A relaxation stops, often at its first step in the second functional, once it is predicted to gain under 4 meV more in the first or 8 meV in the second, and that gain is counted. One that runs out of steps may have up to 50 meV left. The size correction (after Kumagai and Oba) uses a static permittivity of 5.0 to 17.5 by axis.", "Only its likeliest places were calculated, so a lower one may have been missed. Only the nearest neighbours are listed, so longer bonds may be left out.", "The remaining notes are on the crystal's structure and ground state.", "In our tests on compounds of Rh, Ir, Pd, Pt or Au with oxygen or a halogen, the gap in r²SCAN+rVV10 was typically 30 to 50% narrower than HSE06's, which may itself be too wide."], "caution": "Some of these results are doubtful; see the notes after them.", "structure": {"cell": {"a": 3.276, "c": 4.817}, "sites": [["Rh", "1a", 0, 0, 0], ["S", "1b", "1/3", "2/3", 0.2467], ["F", "1c", "2/3", "1/3", 0.7524]], "relaxed_in": "r²SCAN+rVV10", "starting_structure": "a guess, made by putting other elements into another crystal's structure, and relaxing or resizing it with learned potentials"}, "values": {"host_band_gap_eV": 2.05, "stable_charges": [1, -1], "transition_levels": [{"charges": "+1/-1", "above_valence_band_eV": 1.31, "below_conduction_band_eV": 0.73}]}, "ground_state": {"method": "r²SCAN+rVV10", "program": "our DFT code", "energy_above_hull_meV_per_atom": 0, "magnetic_order": "none"}, "notes_on_the_results": {"notes": ["VASP then ran HSE06 on three of the defect's structures and on the perfect cell, with the atoms held. Those are the states that were stable in r²SCAN or might become so, and the hybrid hasn't tested any other charge. The valence-band top is the perfect cell's highest level, moved by r²SCAN's step from its k-point to the true top, and the gap of 2.0 eV is HSE06's by our DFT code.", "As the Fermi level rises through the gap, the defect's charge goes from +1 to −1. (+1/−1) lies 1.31 eV above the valence-band top and 0.73 eV below the conduction-band bottom. It takes more than one electron at once (negative U), and there the charge 0 lies 0.35 eV higher.", "Counting from the valence-band top, the study from r²SCAN+rVV10's energies, in the same gap, has (+1/−1) at 1.17 eV.", "At a charge of −1, it has 1 Rh at 1.96 Å and 1 F at 2.28 Å, and one F atom has moved 0.8 Å away from it. At a charge of +1, it has 1 S at 1.58 Å.", "At a charge of 0, HSE06 leaves a force of 1.5 eV/Å, net of any in the perfect cell, on an atom of a localised state that misses being stable by 0.35 eV, so that state might gain up to some tenths of an eV by relaxing."], "on_the_method": {"known_error": "This sort of defect wasn't checked systematically, but donors' levels deeper than 0.1 eV were 0.3 eV from measured ones on average, and anion vacancies' 0.5 eV."}}, "run_times": {"this_property": ["Our DFT code, r²SCAN single point, 2 runs (3 atoms): 3 s (972 k-points) and 4 s (240 k-points) on 4 vCPUs.", "Our DFT code, r²SCAN single point with band energies, 3 runs (3 atoms, 240 k-points): from 3 s (bands at 17 k-points) to 6 s (bands at 193 k-points) on 4 vCPUs (AMD EPYC), summing to 13 s.", "Our DFT code, HSE06 single point with band energies (3 atoms, 384 k-points, bands at 3 k-points): 14 s on 16 vCPUs (Intel Xeon).", "Our DFT code, r²SCAN single point with band energies (3 atoms, 450 k-points, bands at 4 k-points): 7 s on 4 vCPUs (Intel Xeon).", "Our DFT code, r²SCAN DFPT Γ-point phonons, permittivity and Born charges with their ground state (3 atoms, 384 k-points, further k-points of its own for the field's response): 19 s on 4 vCPUs (Intel Xeon).", "pydefect, finite-size charge corrections, 18 runs: 2 to 3 s each on 4 vCPUs, summing to 38 s.", "Its runs, timed or not, include those on the perfect crystal, and the semilocal search for the defect's structures."]}}